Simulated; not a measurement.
{"formula": "CuZnSb2", "space_group": "P-3m1", "property": "optical response and colour of a metal", "method": {"name": "r²SCAN", "program": "dft", "known_error": "In our tests on 21 metals, its reflectance near 633 nm missed the measured one by 4 percentage points in the median, but by 19 to 28 in copper, TiN and AuAl₂, and in an earlier test by 38 in VN."}, "notes": ["The spectrum is that of independent particles, without local fields or spin–orbit coupling. The free electrons' damping isn't calculated, but taken as 0.1 eV. The transitions between bands are smeared by 0.1 eV, and their lifetimes, which would smooth peaks and dips, are left out.", "A reflectance is a flat surface's at normal incidence, and the colour is that of its mirror reflection in daylight. They and ε are means over polarisations. The film is free-standing and has that mean ε, and the sunlight is AM1.5G. The sphere is far smaller than the wavelength, and a value for a range is a mean over photon energy.", "r²SCAN puts the filled d bands of Cu too high, so any transitions from them begin too low, in a true metal by some tenths of an eV.", "The lowest plasmon is taken as the first energy at which ε₁ rises through zero with an ε₂ under 2, or under 5 if that zero is sharp. The strongest peak of energy loss can lie far higher. Over 8 eV ε₁ often grazes zero, so the plasmon can be many eV wide, and another zero could have counted. Its energy hasn't been tested against measurement."], "structure": {"cell": {"a": 4.294, "c": 5.189}, "sites": [["Cu", "1a", 0, 0, 0], ["Zn", "1b", 0, 0, 0.5], ["Sb", "2d", "1/3", "2/3", 0.2319]], "relaxed_in": "r²SCAN", "starting_structure": "a calculated one from the Alexandria database"}, "values": {"unscreened_plasma_energy_of_free_electrons_eV": 8.03, "least_unscreened_plasma_energy_over_polarisations_eV": 7.87, "polarisation_of_plasmon_and_onset": "none, as they are those of the mean ε", "lowest_plasmon_eV": 15.19, "interband_onset_eV": null, "reflectance_percent": {"450 nm": 65, "550 nm": 65, "633 nm": 72, "650 nm": 74}, "permittivity_at_633_nm": {"ε1": -15, "ε2": 15}, "interband_ε2": {"0.5 eV": 46, "0.75 eV": 68, "1 eV": 46, "1.25 eV": 23, "1.5 eV": 18, "2 eV": 14, "3 eV": 12, "5 eV": 5.8}, "plasmonic_quality_−ε1/ε2_at_633_nm": 0.97, "colour_CIELAB": {"L*": 85, "a*": 4, "b*": 1, "C*": 4}, "sunlight_absorbed_by_an_opaque_piece_percent": 23, "daylight_through_a_10_nm_film_percent": 24, "width_of_hyperbolic_range_eV": 0.0, "absorption_of_a_small_sphere_in_water_um2_per_um3": {"400 to 700 nm": 15, "700 to 1350 nm": 2.2}, "mean_interband_ε2_from_800_to_2500_nm": 41}, "ground_state": {"method": "r²SCAN", "program": "dft", "energy_above_hull_meV_per_atom": 139, "magnetic_order": "none"}, "notes_on_the_results": {"notes": ["The free electrons' plasma energy is 8.03 eV (7.9 across c and 8.3 along c). With the transitions between bands, the lowest plasmon lies at 15.19 eV, where the mean ε₁ rises through zero and ε₂, with the free electrons' part, is 0.46.", "Up to 8 eV, the mean ε₂ of the transitions between bands has a local peak of 68 at 0.8 eV. It is already over 1 at 0.3 eV, the lowest energy that is looked at, so no onset is given. A clear window, in which it stays under 1 just above the plasmon, is looked for only where the plasmon lies under 5 eV.", "The absorption of a small sphere of it in water has no strong, clear peak between 0.5 and 5 eV, but rises to 83 μm² per μm³ by 5 eV. The sphere's plasmon needs ε₁ near −3.5 and a small ε₂."]}, "run_times": {"this_property": ["r²SCAN single point with independent-particle optics (4 atoms, 900 k-points, 57 bands, k·p interpolation between the k-points): 44 s on 4 vCPUs (Intel Xeon)."]}}